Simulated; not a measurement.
{"formula": "YNi3Be2", "space_group": "P6/mmm", "property": "electric field gradients and quadrupole couplings", "method": {"name": "r²SCAN", "program": "our DFT code", "known_error": "In our tests on 74 crystals, 83 quadrupole couplings of various elements lay typically 10% from the measured ones, and within 25% four times in five, though small ones can be far off."}, "notes": ["The gradients are for atoms at rest. Vzz is the tensor's principal value of largest size. A coupling is the size of eQVzz/h, for the isotope's tabulated quadrupole moment Q (Stone, IAEA, INDC(NDS)-0833, 2021).", "The gradient at Ni is less sure than the known error says. In our repeats of gradients over 0.3 × 10²¹ V/m² that passed our other checks, our DFT code's and VASP's sizes differed by over a quarter at 17 of 48 sites of Ni and 12 of 44 of Ir, against 4% of all others."], "caution": "Some of these results are doubtful; see the notes after them.", "values": {"sites": {"Y": {"Vzz_1e21_V_per_m2": 6.73, "asymmetry": 0.0}, "Ni": {"Vzz_1e21_V_per_m2": -3.72, "asymmetry": 0.54, "isotope": "61Ni", "quadrupole_coupling_size_MHz": 14.6, "highest_NQR_line_MHz": 7.64}, "Be": {"Vzz_1e21_V_per_m2": -0.31, "asymmetry": 0.0, "Vzz_axis": "along c", "isotope": "9Be", "quadrupole_coupling_size_MHz": 0.399, "highest_NQR_line_MHz": 0.2}}}, "structure": {"cell": {"a": 4.979, "c": 3.4}, "sites": [["Y", "1a", 0, 0, 0], ["Ni", "3g", 0.5, 0, 0.5], ["Be", "2c", "1/3", "2/3", 0]], "relaxed_in": "r²SCAN", "starting_structure": "a calculated one from the Alexandria database"}, "ground_state": {"method": "r²SCAN", "program": "our DFT code", "energy_above_hull_meV_per_atom": 0, "magnetic_order": "none"}, "notes_on_the_results": {"notes": ["At Y and Ni, a coarser mesh of k-points may change the gradient by up to a quarter, or by 0.04 × 10²¹ V/m² where it is small."]}, "run_times": {"this_property": ["Our DFT code, r²SCAN single point with electric field gradients, 2 runs (6 atoms): 23 s (3,211 k-points) and 32 s (6,936 k-points) on 4 vCPUs (Intel Xeon)."]}}